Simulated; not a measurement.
{"formula": "C6H11O5N", "space_group": "P1", "property": "relaxed structure and formation energy", "method": {"name": "r²SCAN+rVV10", "program": "dft", "known_error": "On molecular and organic crystals with hydrogen in our tests, none with a Hubbard U, it put 14 formation energies 0.1 eV per atom below their measured enthalpies, and made volumes 5% too small, on average. Its competing phases and elements may have used any of our builds. Put on one zero, their energies agreed within 0.13 meV per atom in nine of ten, but about one magnetic run in fifty ended in another state."}, "notes": ["The hull is built from a list of measured and predicted phases of these elements, in the same method. Most of those were relaxed by a learned potential and then loosely by DFT, which in a few left the potential's cell as it was.", "The formation energy leaves out zero-point energy, which matters with so much hydrogen, and in our tests those of compounds rich in N–H bonds lay 0.06 to 0.19 eV per atom below their measured enthalpies.", "The cohesive energy is relative to free atoms, and not to free molecules.", "An organic compound can lie far above the hull and still keep, since its bonds change only over high barriers.", "A label such as C1 counts that element's sites, in the structure's order.", "The formation energy is relative to graphite, H₂ molecules, O₂ molecules and N₂ molecules.", "Our list of phases has no other structure of this formula, so none was compared.", "In a crystal of molecules, the gap in r²SCAN+rVV10 was typically 35 to 45% narrower than by G₀W₀ in our tests."], "structure": {"cell": {"a": 5.387, "b": 5.767, "c": 6.48, "alpha": 103.04, "beta": 104.6, "gamma": 103.73}, "sites": [["C", "1a", 0, 0, 0], ["C", "1a", 0.0159, 0.7896, 0.1052], ["C", "1a", 0.0889, 0.9239, 0.3574], ["C", "1a", 0.2344, 0.201, 0.3931], ["C", "1a", 0.5213, 0.2959, 0.5507], ["C", "1a", 0.7272, 0.0466, 0.9826], ["H", "1a", 0.0265, 0.9624, 0.8353], ["H", "1a", 0.1137, 0.3127, 0.451], ["H", "1a", 0.1988, 0.3868, 0.1423], ["H", "1a", 0.2226, 0.8413, 0.4537], ["H", "1a", 0.3107, 0.7489, 0.9755], ["H", "1a", 0.4104, 0.2189, 0.1358], ["H", "1a", 0.5149, 0.2795, 0.7146], ["H", "1a", 0.5901, 0.6603, 0.6689], ["H", "1a", 0.6389, 0.1808, 0.4925], ["H", "1a", 0.7812, 0.7469, 0.4334], ["H", "1a", 0.8206, 0.6445, 0.0468], ["O", "1a", 0.2135, 0.6768, 0.0677], ["O", "1a", 0.5215, 0.8699, 0.847], ["O", "1a", 0.6507, 0.5468, 0.5672], ["O", "1a", 0.7238, 0.2475, 0.1015], ["O", "1a", 0.8572, 0.9141, 0.4224], ["N", "1a", 0.2261, 0.2204, 0.1629]], "relaxed_in": "r²SCAN+rVV10", "before_relaxation": {"source": "a measured one from the Crystallography Open Database", "space_group": "P1", "cell": {"a": 5.416, "b": 5.824, "c": 6.601, "alpha": 102.84, "beta": 104.78, "gamma": 102.82}, "sites": [["C", "1a", 0, 0, 0], ["C", "1a", 0.0202, 0.7944, 0.1076], ["C", "1a", 0.1025, 0.9285, 0.3551], ["C", "1a", 0.2358, 0.201, 0.3852], ["C", "1a", 0.521, 0.3014, 0.5392], ["C", "1a", 0.7263, 0.047, 0.9802], ["H", "1a", 0.0298, 0.9661, 0.8585], ["H", "1a", 0.1266, 0.2963, 0.4386], ["H", "1a", 0.1887, 0.357, 0.144], ["H", "1a", 0.2293, 0.8605, 0.4365], ["H", "1a", 0.2926, 0.7435, 0.9947], ["H", "1a", 0.375, 0.2144, 0.1312], ["H", "1a", 0.5217, 0.2904, 0.6855], ["H", "1a", 0.5981, 0.6445, 0.6476], ["H", "1a", 0.6276, 0.2055, 0.4878], ["H", "1a", 0.8139, 0.7813, 0.4332], ["H", "1a", 0.8499, 0.6714, 0.0657], ["O", "1a", 0.2125, 0.6764, 0.0652], ["O", "1a", 0.5256, 0.8722, 0.8505], ["O", "1a", 0.635, 0.551, 0.5523], ["O", "1a", 0.7218, 0.2483, 0.0924], ["O", "1a", 0.8777, 0.9212, 0.4283], ["N", "1a", 0.223, 0.2184, 0.157]]}}, "values": {"formation_energy_eV_per_atom": -0.554, "energy_above_hull_meV_per_atom": 180, "cohesive_energy_eV_per_atom": 4.51, "band_gap_eV": 5.29, "gap_is_direct": false, "least_direct_gap_eV": 5.42, "density_g_per_cm3": 1.63, "volume_Å3_per_atom": 7.84, "magnetic_order": "none", "dimensions_of_bonding": 0, "is_polar": true, "nearest_neighbours_Å": {"H–O": 0.98, "H–N": 1.04, "C–H": 1.09, "C–O": 1.25}, "neighbours": {"C1 and C4": "1 H at 1.09 Å, 1 N at 1.49 to 1.51 Å and 2 C at 1.51 to 1.54 Å", "C2 and C3": "1 H at 1.09 to 1.10 Å, 1 O at 1.41 Å and 2 C at 1.53 to 1.54 Å", "C5": "2 H at 1.09 and 1.10 Å (108° apart), 1 O at 1.42 Å and 1 C at 1.51 Å (O–C–C 112°)", "C6": "2 O at 1.25 and 1.27 Å (126° apart) and 1 C at 1.54 Å", "H1, H2, H4, H7, H9 and H11": "1 C at 1.09 to 1.10 Å", "H3": "1 N at 1.04 Å, facing 1 O at 1.83 Å (N–H···O 165°)", "H5, H8 and H10": "1 O at 0.98 to 0.99 Å, facing 1 O at 1.65 to 1.72 Å (O–H···O 153 to 174°)", "H6": "1 N at 1.05 Å, facing 1 O at 1.73 Å (N–H···O 174°)", "O1, O3 and O5": "1 H at 0.98 to 0.99 Å and 1 C at 1.41 to 1.42 Å", "O2 and O4": "1 C at 1.25 to 1.27 Å", "N": "2 H at 1.04 and 1.05 Å (106° apart) and 2 C at 1.49 and 1.51 Å (C–N–C 106°)"}, "lowest_mixture_of_other_formulas": [{"formula": "H2O", "space_group": "R-3", "share_of_atoms": 0.391, "formation_energy_eV_per_atom": -1.067, "structure_is_from": "the Materials Project"}, {"formula": "(NH4)2CO3·H2O", "space_group": "Pnma", "share_of_atoms": 0.37, "formation_energy_eV_per_atom": -0.855, "structure_is_from": "OQMD"}, {"formula": "C", "share_of_atoms": 0.239}], "energy_above_that_mixture_meV_per_atom": 180}, "measured": ["Measured at 150 K: a = 5.416 Å, b = 5.824 Å, c = 6.601 Å, α = 102.84°, β = 104.78° and γ = 102.82° (Best et al., Acta Crystallographica E, 2009; COD 2223476). The relaxed volume is 3.9% smaller. In the measured cell, the relaxed fractional coordinates put every atom but H within 0.11 Å of its measured place, and every H within 0.22 Å. A measured place of H is often rough, above all where it was found with X-rays, which hardly see H and put it too near the atom that it is bonded to.", "Measured: volume 8.15 Å³/atom (150 K, diffraction)."], "notes_on_the_results": {"notes": ["DFT reaches this structure both by itself and after a learned potential has taken the relaxation's first steps. No distortion of lower symmetry was looked for, except any that an order of spins or orbitals brings, so the crystal may be unstable against one.", "The strongest bonds, judged by their lengths, form separate C₆H₁₁O₅N groups, and the shortest contact between those is H–O at 1.65 Å. Between atoms other than H it is O–O at 2.63 Å.", "No moments survive from a start with parallel spins.", "The band gap is indirect, from the zone-boundary point k = (0.5, 0, −0.5) to the zone-boundary point k = (0, 0.5, 0). The least direct gap lies at a point near k = (0.13, −0.55, 0.3). Here k is in the reciprocal axes of the conventional cell."]}, "run_times": {"relaxation_and_ground_state": ["The learned potential PET-MAD, first guess at the structure, which DFT may not use (23 atoms): 27 s on 4 vCPUs (AMD EPYC).", "r²SCAN+rVV10 single point, 2 runs (23 atoms, 48 k-points, spin-polarised): 8 to 9 s each on 16 vCPUs (AMD EPYC).", "r²SCAN+rVV10 relaxation, 3 runs (23 atoms): from 12 s (36 k-points, 10 steps) to 18 s (48 k-points, 11 steps) on 16 vCPUs, summing to 46 s.", "r²SCAN+rVV10 single point with band energies, 3 runs (23 atoms, 60 k-points): from 6 s (bands at 15 k-points) to 17 s (bands at 204 k-points) on 16 vCPUs (AMD EPYC), summing to 33 s.", "Together these used 27 vCPU-minutes."]}}